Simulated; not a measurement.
{"formula": "Pd6Pt3Cu", "space_group": "P2_1/m", "property": "Bader charges", "method": {"name": "r²SCAN, with Bader's analysis of the density", "program": "our DFT code", "known_error": "In our tests on over 100 crystals, our DFT code's and VASP's mean charges of an element differed by 0.01 e in the median, and by about 0.3 e at most, in perchlorates, where our DFT code's match a calculation with all the electrons."}, "notes": ["Sites are numbered by element in the order of the structure's list, and are given only where an element's atoms differ by 0.05 e or more.", "A Bader charge is not an oxidation state: in a salt it's usually smaller, and in an alloy it also counts how the atoms share the space.", "Our own script averages the atoms' charges, and gives any maximum of the density on a bond between two like atoms of a non-metal or metalloid to those atoms.", "Electrons between the atoms, as in an electride, count as an atom's unless the density has a maximum there.", "The values leave out spin–orbit coupling."], "caution": "The crystal's structure or ground state is in some doubt; see the notes after the results.", "structure": {"cell": {"a": 8.668, "b": 3.9, "c": 8.693, "beta": 90.35}, "sites": [["Pd", "2e", 0.048, 0.25, 0.3945], ["Pd", "2e", 0.1479, 0.25, 0.7011], ["Pd", "2e", 0.2385, 0.25, 0.9986], ["Pd", "2e", 0.4473, 0.25, 0.6004], ["Pd", "2e", 0.6575, 0.25, 0.1974], ["Pd", "2e", 0.858, 0.25, 0.8101], ["Pt", "2e", 0.3491, 0.25, 0.2972], ["Pt", "2e", 0.5498, 0.25, 0.9002], ["Pt", "2e", 0.7514, 0.25, 0.5043], ["Cu", "2e", 0.9513, 0.25, 0.0983]], "relaxed_in": "r²SCAN", "starting_structure": "a calculated one from the Alexandria database"}, "values": {"mean_charges_e": {"Pd": 0.03, "Pt": -0.15, "Cu": 0.28}, "charges_of_unlike_sites_e": {"Pd1": 0.04, "Pd2": -0.02, "Pd3": -0.01, "Pd4": 0.12, "Pd5": 0.06, "Pd6": -0.02}, "mean_basin_volumes_Å3": {"Pd": 14.5, "Pt": 16.3, "Cu": 11.2}}, "ground_state": {"method": "r²SCAN", "program": "our DFT code", "energy_above_hull_meV_per_atom": 21, "magnetic_order": "ferromagnetic", "kind_of_order_is_decided_in_this_method": false}, "notes_on_the_results": {"notes": ["The remaining notes are on the crystal's structure and ground state.", "The magnetic order is undecided, since the lowest states are too close to rank with confidence. DFT often gives a metal weak moments that the real one lacks, so this one's may not be real."]}, "run_times": {"this_property": ["Our DFT code, r²SCAN single point with Bader charges (20 atoms, 288 k-points, spin-polarised): 4.1 min on 16 vCPUs (Intel Xeon)."]}}